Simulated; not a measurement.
{"film": "amorphous In–Ga–Zn oxide (In:Ga:Zn = 5:1:6)", "defect": "one added H", "method": "Plane-wave PAW DFT in VASP 6.6.1, with the potentials In_d, Ga_d_GW, Zn, O and H, at 450 eV, in a periodic amorphous cell of about 72 metal atoms, made self-consistent at the one k-point (¼, ¼, ¼). Each run begins with a rough one in PBEsol, which in a charged cell gives a BRMIX warning, as it starts from neutral atoms. Every run is a single point at a structure that r²SCAN relaxed in our DFT code, in a cell that a learned potential had quenched. A defect's structure is a minimum from a search about one site. It needn't be the lowest there, nor its charge the stable one. The cell has one defect for about 100 O, and a uniform background cancels any charge. Its O are matched to the perfect film's by the least movement, which also names any vacant site, and a distance from the defect is from the nearest of that site and its H. r²SCAN and LAK are meta-GGAs, and HSE06 is a screened hybrid. A shift is a core electron's binding energy, as XPS sees it, less its element's mean in the perfect cell. An initial-state shift has no hole, and is that of the depth of r²SCAN's 1s level, for the metals too. A shift with the hole comes from the cost in total energy of taking an electron from one atom's O 1s, In 3d, Ga 2p or Zn 2p shell and out of the cell, while the valence electrons relax, without spin, and the atoms and the other core electrons are held. That cost less the 1s level's depth is set against its mean over eight O, or two atoms of that metal, drawn at random from the perfect cell, and the difference is added to the initial-state shift. A defect's cell is aligned with the perfect one on the levels of the half of the atoms that lie furthest from the defect. The atoms described are any hydroxyl's O, the nearest metal to any H on metal and, where electrons are trapped, the nearby metal or pair of metals whose spheres gain most s electrons in r²SCAN. Beside an H, those must also match the metals that hold the electrons in our DFT code. If that leaves no O or no metal, the most changed one is added, which is that within 4 Å whose 1s level the defect moves most, up or down. In, Ga and Zn count as bonded to O within 2.65, 2.35 and 2.5 Å, and to H within 2.45, 2.2 and 2.25, and H to O within 1.3.", "film's_making": "The film is modelled by 7 cubic, periodic and stoichiometric cells of 162 atoms, with no surface and no hydrogen of their own. A learned potential cooled each from a melt, at 10 K/ps from 1,900 to 700 K, at no pressure. 1 more of this film's cells was dropped for beginning to crystallise. r²SCAN relaxed the cells to zero pressure, though a cube keeps a shear stress of about 1 GPa, and aged them: it put a vacancy (neutral, and +2) or a proton at each O, or a hydride beside each metal atom, relaxed, undid that and relaxed again, and kept any form that was over 0.04 eV lower with no O–O or metal–metal bond. A wider search can still find lower ones. A sputtered or ALD film isn't made so, and its structure may differ.", "known_errors": "An initial-state shift can have the wrong sign beside a defect: in our first 450 or so defects, r²SCAN's hole added 0.4 to 1.0 eV at a hydroxyl, and took 0.3 to 1.0 eV from a metal with trapped electrons, 0.2 ± 0.1 from a hydride's metal and 0.1 ± 0.2 from an O beside a vacancy. Beside a charged defect that was alone, with no free carriers, the shifts would be roughly 0.2 eV higher for each positive charge and lower for each negative one, which can be 100% of them, and that isn't added. The few drawn atoms leave the zero of the shifts with a hole unsure by about 0.04 eV, or 8% of a shift of 0.5 eV. In five defects' cells, a cutoff of 600 eV or four k-points moved r²SCAN's shifts by at most 0.01 eV, or 2% of their mean size. Between gases, such shifts were within about 5% of those of PySCF with all electrons, though each metal had only two or three gases. No larger cell was tried, and no second code has repeated a film.", "lab_check": "Against hydroxyls' measured O 1s shifts in eight crystalline hydroxides and oxyhydroxides, r²SCAN's were 14% (0.16 eV) off on average, mostly too small, which passes our bar of 25%. LAK's and HSE06's were 12% off. In amorphous InGaZnO₄, ZnGa₂O₄ and ZnAl₂O₄, seven separations of O 1s from a metal's line, less the same in that metal's own oxide, were 92% (0.23 eV) off in r²SCAN, which misses that bar, though the sources themselves scatter by 0.1 to 0.3 eV. The shifts of metal–metal bonds in GaSe and InSe had the right sign and were 33% too small, but are too few for a test. No shift at a vacancy or a hydride was checked.", "series": "XPS shifts: added H atoms in amorphous In–Ga–Zn oxide (In:Ga:Zn = 5:1:6)", "cell": {"name": "cell 4, site 115", "atoms_with_no_defect": "In30 Ga6 Zn36 O90", "side_Å": 12.75, "film's_density_g/cm³": 6.14}, "charge": "−1", "hydrogen_is": "a hydroxyl", "atoms_within_4_Å_of_the_defect_or_described_below,_by_their_numbers_in_this_cell,_xyz_in_Å": "H 162: 0.00 0.00 0.00; O 111: 0.55 -0.52 -0.64; O 149: -0.97 0.84 1.14; Zn 47: 0.11 2.12 0.15; In 0: 0.08 -2.33 0.56; Zn 59: -0.72 -0.58 -2.28; Zn 53: 2.55 0.09 -0.41; O 152: -1.95 -1.86 0.72; O 160: 2.10 1.88 0.16; Zn 65: -0.32 -0.13 2.91; O 115: 0.81 -1.67 2.38; In 7: -2.99 0.21 0.69; O 75: -2.58 -0.69 -1.67; O 136: -0.46 -3.14 -1.29; O 122: -0.67 0.97 -3.40; O 98: 3.32 -0.39 1.36; O 134: 0.28 3.49 -1.10; O 78: 0.26 3.21 1.91; Zn 54: -1.48 2.28 2.60; In 19: 2.19 2.19 2.29; O 79: 1.55 0.61 3.48; Ga 32: 2.54 -1.13 2.83; In 6: -2.66 -2.75 -1.13; In 8: 3.51 -3.07 -1.47; Zn 69: 1.06 -3.12 -2.44", "about_this_form": ["This form is a minimum in r²SCAN, but not in HSE06. Relaxing it in HSE06 in our DFT code led to another structure, with a move of 0.8 Å and a formation energy about 0.1 eV lower. All values here, HSE06's included, are at r²SCAN's structure.", "In r²SCAN this form's highest filled level lies over the conduction edge or within 0.3 eV of it, so in a larger cell the band may take its electrons.", "Its H is bonded as at charge +1, and metals nearby trap the two further electrons. Except in Ga-rich films with no In, such forms nearly always lie over their site's form at +1 in HSE06, even with the Fermi level at the conduction edge.", "The film doesn't go back once this defect is undone, so its changes include a lasting rearrangement."], "atoms": [{"line": "O 1s of atom 111", "is": "a hydroxyl's O", "neighbours_(and_how_many_O_each_metal_has)": "Zn at 2.07 Å (4 O), Zn at 2.11 Å (4 O), In at 2.23 Å (5 O); H at 0.992 Å", "from_the_defect_Å": 0.99, "in_the_perfect_film": "Zn at 1.95 Å (4 O), Zn at 1.98 Å (4 O), Zn at 2.08 Å (5 O), In at 2.20 Å (5 O)", "moved_from_there_Å": 0.25, "initial-state_shift_in_r²SCAN_eV": 1.25, "of_which_the_change_from_the_perfect_film_eV": 1.41, "shift_with_the_hole_eV": {"r²SCAN": 1.82, "LAK": 1.95, "HSE06": 1.85}}, {"line": "In 3d of atom 8", "is": "a metal with a share of the trapped electrons", "neighbours": "O at 2.15, 2.19, 2.30 and 2.46 Å; nearest metal Zn at 2.64 Å", "from_the_defect_Å": 4.89, "in_the_perfect_film": "O at 2.04, 2.08, 2.13, 2.23 and 2.30 Å; nearest metal Zn at 3.02 Å", "moved_from_there_Å": 0.19, "s_electrons_gained_in_r²SCAN": 0.18, "initial-state_shift_in_r²SCAN_eV": 0.0, "of_which_the_change_from_the_perfect_film_eV": -0.08, "shift_with_the_hole_eV": {"r²SCAN": -0.62, "LAK": -0.64, "HSE06": -0.69}}, {"line": "Zn 2p of atom 69", "is": "a metal with a share of the trapped electrons", "neighbours": "O at 1.90, 1.93 and 2.05 Å; nearest metal In at 2.64 Å", "from_the_defect_Å": 4.1, "in_the_perfect_film": "O at 1.91, 1.93, 1.96 and 2.09 Å; nearest metal In at 2.88 Å", "moved_from_there_Å": 0.52, "s_electrons_gained_in_r²SCAN": 0.05, "initial-state_shift_in_r²SCAN_eV": 0.44, "of_which_the_change_from_the_perfect_film_eV": 0.52, "shift_with_the_hole_eV": {"r²SCAN": -0.31, "LAK": -0.42, "HSE06": -0.38}}], "other_atoms_within_4_Å": {"columns": "the atom (and its neighbours), its distance from the defect in Å, its initial-state shift in r²SCAN, and the change in that from the perfect film, in eV", "rows": ["O 149 (InZn3) 1.71 0.56 0.52", "Zn 47 (4 O, was 5 O) 2.12 0.54 0.43", "In 0 (5 O) 2.40 -0.12 0.23", "Zn 59 (4 O) 2.46 0.26 0.38", "Zn 53 (4 O) 2.59 0.13 0.25", "O 152 (In3Zn, was In2Zn) 2.79 -0.42 0.25", "O 160 (InZn3) 2.82 -0.12 0.19", "Zn 65 (5 O) 2.93 0.16 0.15", "O 115 (InGaZn2) 3.02 0.21 0.15", "In 7 (6 O, was 5 O) 3.07 0.44 0.34", "O 75 (In2Zn2) 3.15 -0.06 -0.07", "O 136 (In2Zn2, was In2Zn) 3.43 -0.28 -0.20", "O 122 (InZn2) 3.60 -0.23 -0.10", "O 98 (InGaZn) 3.61 -0.12 0.08", "O 134 (In2Zn2) 3.67 0.11 0.06", "O 78 (In2Zn3) 3.75 0.14 0.27", "Zn 54 (5 O) 3.76 0.11 0.29", "In 19 (5 O) 3.85 0.06 0.22", "O 79 (In2GaZn) 3.85 0.01 -0.08", "Ga 32 (5 O) 3.97 -0.17 0.03", "In 6 (6 O) 3.99 -0.36 0.04"]}, "initial-state_shifts_in_r²SCAN_of_the_cell's_89_O_other_than_a_hydroxyl's": {"mean_change_from_the_perfect_film_of_the_11_within_4_Å_eV": 0.1, "greatest_eV": {"here": 0.9, "at_the_same_sites_in_the_perfect_film": 1.01}, "number_over_+0.8_eV": {"here": 1, "at_the_same_sites_in_the_perfect_film": 1}}, "rough_addition_to_the_shifts_beside_the_defect_if_it_were_alone,_with_no_background_or_free_carriers,_as_a_point_charge_in_the_film's_calculated_static_permittivity_eV": -0.2, "mean_seconds_for_one_hole_on_16_vCPUs,_with_the_last_two_starting_from_r²SCAN's_orbitals": {"the start in PBEsol": 229, "r²SCAN": 435, "LAK": 502, "HSE06": 2339}, "run_times": ["r²SCAN ground state, with core levels and field gradients, in VASP, 2 runs (162 to 163 atoms): 420 to 558 s each on 16 vCPUs (AMD EPYC).", "single points with a core hole in r²SCAN, then LAK, then HSE06, in VASP, 3 runs (163 atoms): 2,923 to 4,195 s each on 16 vCPUs (AMD EPYC, Intel Xeon).", "LAK ground state, with core levels and field gradients, in VASP (163 atoms): 646 s on 16 vCPUs (AMD EPYC).", "HSE06 ground state, with core levels and field gradients, in VASP (163 atoms): 3,666 s on 16 vCPUs (AMD EPYC)."]}